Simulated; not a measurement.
{"formula": "MgPd7Si2", "space_group": "I4/mmm", "property": "optical response and colour of a metal", "method": {"name": "r²SCAN", "program": "dft", "known_error": "In our tests on 21 metals, its reflectance near 633 nm missed the measured one by 4 percentage points in the median, but by 19 to 28 in copper, TiN and AuAl₂, and in an earlier test by 38 in VN."}, "notes": ["The spectrum is that of independent particles, without local fields or spin–orbit coupling. The free electrons' damping isn't calculated, but taken as 0.1 eV. The transitions between bands are smeared by 0.1 eV, and their lifetimes, which would smooth peaks and dips, are left out.", "A reflectance is a flat surface's at normal incidence, and the colour is that of its mirror reflection in daylight. They and ε are means over polarisations. The film is free-standing and has that mean ε, and the sunlight is AM1.5G. The sphere is far smaller than the wavelength, and a value for a range is a mean over photon energy.", "The lowest plasmon is taken as the first energy at which ε₁ rises through zero with an ε₂ under 2, or under 5 if that zero is sharp. The strongest peak of energy loss can lie far higher. Over 8 eV ε₁ often grazes zero, so the plasmon can be many eV wide, and another zero could have counted. Its energy hasn't been tested against measurement."], "structure": {"cell": {"a": 3.963, "c": 19.414}, "sites": [["Mg", "2a", 0, 0, 0], ["Pd", "2b", 0, 0, 0.5], ["Pd", "4d", 0, 0.5, 0.25], ["Pd", "8g", 0, 0.5, 0.1038], ["Si", "4e", 0, 0, 0.327]], "relaxed_in": "r²SCAN", "starting_structure": "a calculated one from the Alexandria database"}, "values": {"unscreened_plasma_energy_of_free_electrons_eV": 4.21, "polarisation_of_plasmon_and_onset": "none, as they are those of the mean ε", "lowest_plasmon_eV": 15.59, "interband_onset_eV": null, "reflectance_percent": {"450 nm": 54, "550 nm": 60, "633 nm": 62, "650 nm": 62}, "permittivity_at_633_nm": {"ε1": -7.3, "ε2": 22}, "interband_ε2": {"0.5 eV": 109, "0.75 eV": 53, "1 eV": 37, "1.25 eV": 27, "1.5 eV": 28, "2 eV": 21, "3 eV": 10, "5 eV": 5.5}, "plasmonic_quality_−ε1/ε2_at_633_nm": 0.34, "colour_CIELAB": {"L*": 82, "a*": 0, "b*": 5, "C*": 5}, "sunlight_absorbed_by_an_opaque_piece_percent": 37, "daylight_through_a_10_nm_film_percent": 25, "width_of_hyperbolic_range_eV": 0.0, "absorption_of_a_small_sphere_in_water_um2_per_um3": {"400 to 700 nm": 19, "700 to 1350 nm": 4.8}, "mean_interband_ε2_from_800_to_2500_nm": 45}, "ground_state": {"method": "r²SCAN", "program": "dft", "energy_above_hull_meV_per_atom": 14, "magnetic_order": "none"}, "notes_on_the_results": {"notes": ["The mean ε₁ first rises through zero at 6.75 eV, but with an ε₂ of 3.6 that is too damped to count as a plasmon. With such a loss a zero counts only if its width is under a fifth of its energy, and this one's width is 6.45 eV. The lowest zero that is sharp, or has little loss, is the plasmon at 15.59 eV.", "Up to 8 eV, the mean ε₂ of the transitions between bands has a local peak of 109 at 0.5 eV. It is already over 1 at 0.3 eV, the lowest energy that is looked at, so no onset is given. A clear window, in which it stays under 1 just above the plasmon, is looked for only where the plasmon lies under 5 eV.", "At 633 nm, depending on the polarisation, it reflects 63% across c and 60% along c, a contrast of 4 points by the unrounded values.", "The absorption of a small sphere of it in water has no strong, clear peak between 0.5 and 5 eV, but rises to 85 μm² per μm³ by 5 eV. The sphere's plasmon needs ε₁ near −3.5 and a small ε₂.", "From 6.70 eV to 7.84 eV, ε₁ is negative for one polarisation and positive for another, and that is the widest of several such stretches. But to count as hyperbolic it has to be larger in size than ε₂ in both, and no such range is 0.05 eV wide. Within that stretch it comes nearest at 7.52 eV, where ε is 0.44 + 3.1i across c and −0.42 + 3.0i along c."]}, "run_times": {"this_property": ["r²SCAN single point with independent-particle optics (10 atoms, 512 k-points, 155 bands, k·p interpolation between the k-points): 1.7 min on 4 vCPUs (AMD EPYC)."]}}